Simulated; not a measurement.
{"formula": "Tm6CoBi2", "space_group": "P-62m", "property": "plasma frequency and Fermi velocity", "method": {"name": "r²SCAN+rVV10", "program": "Our DFT code and BoltzTraP2 26.3.1", "known_error": "In our tests on 28 metals, its plasma frequencies missed the measured ones by 13% in the median and were mostly too high, most of all in the magnets Fe and FeSn, at 1.7 and 2.6 times the measured."}, "notes": ["BoltzTraP2 interpolated the bands from 90 irreducible k-points. The sums over the Fermi surface are at 300 K, without spin–orbit coupling. The plasma frequency is Drude's, unscreened. All electrons are taken to have one mean free path λ, which isn't calculated. Correlations that make electrons heavier are left out.", "These are the figures of the magnetic order that is given, and can change much with that order.", "The remaining notes are on the crystal's structure and ground state.", "Tm is calculated as trivalent, with its 4f electrons held in the core, so their moment and levels are left out. Its PAW file is pslibrary's, regenerated with an added f projector that was set by agreement with VASP.", "r²SCAN puts the magnetic metals Cr, Fe and Co too low in energy beside many of their compounds, so one that has been made can seem unstable, most of all where that element is among its competing phases.", "The ground state's values with spin–orbit coupling are our DFT code's without it, plus the changes that VASP finds in r²SCAN, since our DFT code can't add it with our PAW files that hold 4f electrons in the core.", "r²SCAN+rVV10 can give a metal moments that are too large, or that the real one lacks, and can choose the wrong order."], "values": {"plasma_frequency_eV": 1.91, "rms_fermi_velocity_1e5_m_per_s": 2.78, "resistivity_times_mean_free_path_1e-16_ohm_m2": 41.5, "lowest_plasma_frequency_eV": 1.46, "highest_plasma_frequency_eV": 2.59, "resistivity_times_mean_free_path_along_best_axis_1e-16_ohm_m2": 25.0, "resistivity_times_mean_free_path_along_worst_axis_1e-16_ohm_m2": 62.1, "spin_polarisation_of_current_percent": 65}, "structure": {"cell": {"a": 8.149, "c": 4.06}, "sites": [["Tm", "3f", 0.3906, 0, 0], ["Tm", "3g", 0.766, 0, 0.5], ["Co", "1a", 0, 0, 0], ["Bi", "2d", "1/3", "2/3", 0.5]], "relaxed_in": "r²SCAN+rVV10", "starting_structure": "a calculated one from the Materials Project"}, "ground_state": {"method": "r²SCAN+rVV10", "program": "our DFT code", "energy_above_hull_meV_per_atom": 8, "magnetic_order_without_4f_moments": "ferromagnetic"}, "notes_on_the_results": {"notes": ["The plasma frequency is 1.46 eV in the ab plane and 2.59 along c, with a root mean square of 1.91.", "The resistivity times λ is 62.1 × 10⁻¹⁶ Ω m² in the ab plane and 25.0 along c, with a harmonic mean of 41.5.", "The mean plasma frequency is 1.74 eV for the majority spin and 0.80 eV for the minority spin, which add in squares. In these sums the two spins have 0.34 and 0.12 states per eV and atom, with root-mean-square velocities of 2.95 and 2.27 × 10⁵ m/s. With one relaxation time, the current's spin polarisation is 65%, in favour of the majority spin.", "The remaining notes are on the crystal's structure and ground state.", "Its lanthanide's own metal may have a lower magnetic order or stacking than we have counted, which could raise the energy above the hull slightly."]}, "run_times": {"this_property": ["Our DFT code, r²SCAN+rVV10 single point with band energies, 3 runs (9 atoms, 432 k-points, spin-polarised): from 48 s (bands at 49 k-points) to 64 s (bands at 320 k-points) on 16 vCPUs (AMD EPYC), summing to 2.8 min.", "BoltzTraP2, band interpolation and Boltzmann transport, 2 runs (9 atoms, 12 bands): 6 s (49 irreducible k-points) and 6 s (90 irreducible k-points) on 4 vCPUs (AMD EPYC).", "Together these used 45 vCPU-minutes."]}}